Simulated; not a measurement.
{"formula": "Fe2NiB2", "space_group": "Cmmm", "property": "relaxed structure and formation energy", "method": {"name": "r²SCAN", "program": "dft", "known_error": "On magnetic metals in our tests, it missed measured formation enthalpies by 0.08 eV per atom and volumes by 2% on average. Its competing phases and elements may have used any of our builds. Put on one zero, their energies agreed within 0.13 meV per atom in nine of ten, but about one magnetic run in fifty ended in another state."}, "notes": ["A learned potential took the relaxation's first steps, and DFT finished it. No distortion of lower symmetry was looked for, except any that an order of spins or orbitals brings, so the crystal may be unstable against one.", "The hull is built from a list of measured and predicted phases of these elements, in the same method. Most of those were relaxed by a learned potential and then loosely by DFT, which in a few left the potential's cell as it was.", "In our tests the cohesive energies of 22 transition metals missed by 0.4 eV per atom on average, and a compound carries its elements' errors in proportion.", "The states at the Fermi level are averaged over about 0.1 eV.", "Our list of phases has no other structure of this formula, so none was compared.", "r²SCAN puts the magnetic metals Cr, Fe and Co too low in energy beside many of their compounds, so one that has been made can seem unstable, most of all where that element is among its competing phases. In our tests, the formation energies of CoSb, Co₂P, Zr₂Co, HfCo₂, FeGe, FeSi and Cr₃Si lay about 0.1 to 0.2 eV per atom above measured ones, but those of Pt's alloys with Cr or Fe (CrPt₃, FePt, FePt₃ and Fe₃Pt) lay about as far below.", "r²SCAN can give a metal moments that are too large, or that the real one lacks, and can choose the wrong order."], "values": {"formation_energy_eV_per_atom": -0.161, "energy_above_hull_meV_per_atom": 106, "cohesive_energy_eV_per_atom": 5.43, "band_gap_eV": 0.0, "states_at_fermi_level_per_eV_per_atom": 0.57, "unenhanced_sommerfeld_coefficient_mJ_per_K2_per_mol_of_atoms": 1.33, "density_g_per_cm3": 7.31, "volume_Å3_per_atom": 8.72, "magnetic_order": "antiferromagnetic", "kind_of_order_is_decided_in_this_method": true, "net_moment_μB_per_formula_unit": 0.0, "dimensions_of_bonding": 3, "is_polar": false, "nearest_neighbours_Å": {"B–B": 1.78, "Ni–B": 2.04, "Fe–B": 2.15}, "neighbours": {"Fe": "6 B (4 at 2.15 and 2 at 2.17 Å), 4 Ni at 2.53 Å and 7 Fe at 2.64 to 2.93 Å", "Ni": "2 B at 2.04 Å (180° apart) and 8 Fe at 2.53 Å", "B": "2 B at 1.78 Å (111° apart), 1 Ni at 2.04 Å and 6 Fe (4 at 2.15 and 2 at 2.17 Å)"}, "shortest_distances_of_other_pairs_Å": {"Ni–Ni": 2.92}, "lowest_mixture_of_other_formulas": [{"formula": "Fe3B2", "space_group": "P4/mbm", "share_of_atoms": 0.5, "formation_energy_eV_per_atom": -0.254, "structure_is_from": "OQMD"}, {"formula": "Ni2B", "space_group": "I4/mcm", "share_of_atoms": 0.3, "formation_energy_eV_per_atom": -0.288, "structure_is_from": "the Materials Project"}, {"formula": "FeB", "space_group": "Cmcm", "share_of_atoms": 0.2, "formation_energy_eV_per_atom": -0.265, "structure_is_from": "the Materials Project"}], "energy_above_that_mixture_meV_per_atom": 106}, "structure": {"cell": {"a": 2.93, "b": 10.185, "c": 2.923}, "sites": [["Fe", "4i", 0, 0.1423, 0], ["Ni", "2c", 0.5, 0, 0.5], ["B", "4j", 0, 0.2993, 0.5]], "relaxed_in": "r²SCAN", "before_relaxation": {"source": "a calculated one from the Alexandria database", "space_group": "Cmmm", "cell": {"a": 2.932, "b": 10.382, "c": 2.862}, "sites": [["Fe", "4i", 0, 0.1453, 0], ["Ni", "2c", 0.5, 0, 0.5], ["B", "4j", 0, 0.2994, 0.5]]}}, "notes_on_the_results": {"notes": ["The formation energy is relative to ferromagnetic bcc Fe, ferromagnetic fcc Ni and α-rhombohedral B."]}, "run_times": {"relaxation_and_ground_state": ["The learned potential PET-OMat, first guess at the structure, which DFT may not use (5 atoms): 7 s on 4 vCPUs (AMD EPYC).", "r²SCAN single point, 20 runs: from 9 s (5 atoms, 1,080 k-points, light settings) to 36 s (5 atoms, 1,080 k-points, spin-polarised, light settings) on 4 vCPUs (Intel Xeon), summing to 6.5 min.", "r²SCAN single point, 6 runs (10 atoms, spin-polarised): from 9 s (560 k-points, light settings) to 23 s (972 k-points) on 16 vCPUs (Intel Xeon), summing to 83 s.", "r²SCAN relaxation, 4 runs (spin-polarised): from 7 s (10 atoms, 462 k-points, 8 steps) to 28 s (10 atoms, 432 k-points, 6 steps) on 16 vCPUs, summing to 68 s.", "r²SCAN single point with band energies (10 atoms, 972 k-points, bands at 432 k-points, spin-polarised): 41 s on 16 vCPUs (Intel Xeon).", "Together these used 78 vCPU-minutes."]}}